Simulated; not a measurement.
{"formula": "La2MgSn9", "space_group": "P4/mmm", "property": "Mössbauer parameters", "of": {"nucleus": "119Sn"}, "method": {"name": "r²SCAN", "program": "dft", "known_error": "In our tests its isomer shifts missed 27 measured ones by 0.12 mm/s on average, and its splittings were typically a quarter off, and too large for tin(II)."}, "notes": ["The parameters are for atoms at rest. Velocities are for the γ ray of 23.87 keV. The splitting has the sign of eQVzz, for the excited level's tabulated quadrupole moment Q of −132 mb (Stone, IAEA, INDC(NDS)-0833, 2021). A site's number counts its element's sites in the structure's order.", "The isomer shift is against CaSnO₃ or SnO₂, from the density at the nucleus by a straight line that is fitted to the measured shifts of 27 sites. How well it ranks similar crystals hasn't been tested.", "Spin–orbit coupling is left out, which can move the gradients at and beside Sn. In our tests it moved some heavy elements' by next to nothing, and Bi's in Bi₂Se₃ by over half.", "The remaining notes are on the crystal's structure and ground state.", "r²SCAN puts grey tin, the reference for Sn, about 0.1 eV per atom too far below white tin, the metal (against the real difference in Mehl et al., arXiv:2010.07168). So a metal's formation energy can be about 0.1 eV too high for each Sn atom, as our fit to measured intermetallics also finds, with a wide scatter. That changes its energy above the hull only where elemental Sn is a competing phase."], "caution": "Some of these results are doubtful; see the notes after them.", "values": {"sites": {"Sn1": {"isomer_shift_mm_per_s": 2.72, "quadrupole_splitting_mm_per_s": 0.02}, "Sn2": {"isomer_shift_mm_per_s": 2.44, "quadrupole_splitting_mm_per_s": -1.56, "Vzz_1e21_V_per_m2": 18.8, "asymmetry": 0.01, "Vzz_axis": "at right angles to c"}, "Sn3": {"isomer_shift_mm_per_s": 2.49, "quadrupole_splitting_mm_per_s": -1.62, "Vzz_1e21_V_per_m2": 19.5, "asymmetry": 0, "Vzz_axis": "along c"}, "Sn4": {"isomer_shift_mm_per_s": 2.64, "quadrupole_splitting_mm_per_s": -1.05, "Vzz_1e21_V_per_m2": 12.5, "asymmetry": 0.23, "Vzz_axis": "at right angles to c"}}, "mean_isomer_shift_mm_per_s": 2.57}, "structure": {"cell": {"a": 4.779, "c": 14.144}, "sites": [["La", "2g", 0, 0, 0.3342], ["Mg", "1a", 0, 0, 0], ["Sn", "1c", 0.5, 0.5, 0], ["Sn", "2e", 0, 0.5, 0.5], ["Sn", "2h", 0.5, 0.5, 0.3267], ["Sn", "4i", 0, 0.5, 0.1546]], "relaxed_in": "r²SCAN", "starting_structure": "a calculated one from the Alexandria database"}, "ground_state": {"method": "r²SCAN", "program": "dft", "energy_above_hull_meV_per_atom": 74, "magnetic_order": "none"}, "notes_on_the_results": {"notes": ["At Sn1, a coarser mesh of k-points changes the quadrupole splitting by 0.02 mm/s.", "So its gradient, in 10²¹ V/m², isn't given as a value: Vzz = −0.195 along c and η = 0.", "By Löwdin's projections, Sn2's valence shell holds 1.51 s and 2.50 p electrons, of which the p orbital along the axis of Vzz holds 0.71 electrons, and the two across it 0.89 each on average; Sn3's valence shell holds 1.53 s and 2.50 p electrons, of which the p orbital along the axis of Vzz holds 0.70 electrons, and the two across it 0.90 each on average; Sn4's valence shell holds 1.64 s and 2.61 p electrons, of which the p orbital along the axis of Vzz holds 0.73 electrons, and the two across it 0.94 each on average. These counts move charge from anions to cations, so they compare only between sites with like neighbours, and to about 0.03 electron. In our tests such counts followed large changes of a gradient, but not always those of about 10%. In a few test crystals an s electron was worth about +3.6 mm/s of shift, and a p electron −0.4."]}, "run_times": {"this_property": ["r²SCAN single point with electric field gradients (12 atoms, 588 k-points): 15 s on 16 vCPUs (AMD EPYC).", "r²SCAN single point with electric field gradients (12 atoms, 288 k-points): 32 s on 4 vCPUs (AMD EPYC).", "r²SCAN single point (12 atoms, 300 k-points): 47 s on 4 vCPUs (AMD EPYC).", "Together these used 9.3 vCPU-minutes."]}}